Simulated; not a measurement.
{"material": "amorphous B₆₉Mg₂₁Si₁₀ oxide", "nominal_atomic_percent": {"B": 28.22, "Mg": 8.59, "O": 59.1, "Si": 4.09}, "how_its_cells_were_made": "The learned potential PET-MAD-S 1.6 cooled 6 melts of about 99 atoms (starting temperature 2800 to 3400 K) at 77 to 94 K/ps, with its pressure corrected to DFT's, to 45% of their starting temperature, and then to 300 K in a few ps. VASP, in r²SCAN+rVV10 without spin, then relaxed each glass's atoms and volume at 0 K. Springs kept the hot anions from pairing. So fast a quench leaves more disorder than a real glass has, and the composition may really crystallise or unmix.", "cell": "Number 5 of 6. One cell's values scatter about the glass's.", "atoms_in_the_cell": {"B": 28, "Mg": 9, "O": 59, "Si": 4}, "structure": {"method": "A learned potential's quench, last relaxed in r²SCAN+rVV10 by our DFT code.", "cubic_cell_side_angstrom": 10.683, "positions_angstrom": {"B": [[2.45, 1.49, 0.66], [3.82, 3.49, 6.54], [9.53, 2.06, 4.4], [1.04, 7.05, 4.37], [9.64, 4.29, 10.65], [7.35, 0.99, 8.01], [0.96, 8.98, 2.83], [6.53, 8.88, 3.35], [4.43, 10.02, 3.81], [5.67, 7.01, 7.06], [5.07, 5.51, 2.31], [2.48, 8.79, 0.93], [4.66, 4.05, 4.31], [9.05, 3.57, 2.46], [5.04, 6.45, 9.46], [7.52, 8.42, 1.08], [1.77, 7.84, 7.83], [8.15, 2.74, 9.67], [10.64, 9.07, 6.74], [5.11, 1.72, 7.83], [0.38, 9.25, 10.4], [3.46, 0.75, 9.16], [10.07, 5.72, 3.24], [2.46, 0.23, 4.99], [2.65, 5.61, 9.02], [2.19, 10.2, 7.35], [4.61, 7.46, 0.86], [8.03, 7.02, 7.41]], "Mg": [[0.23, 1.37, 6.12], [0.74, 1.25, 2.58], [9.63, 4.81, 5.71], [9.56, 9.64, 4.07], [8.5, 9.44, 9.23], [10.13, 6.29, 8.23], [4.1, 7.13, 4.49], [7.61, 9.34, 6.09], [0.59, 1.15, 9.35]], "O": [[1.9, 6.69, 8.59], [1.13, 1.62, 0.53], [4.2, 2.71, 7.59], [2.92, 1.46, 1.99], [6.92, 7.62, 6.73], [4.74, 3.96, 5.64], [2.03, 8.45, 2.17], [0.7, 10.22, 6.95], [6.52, 8.48, 2.07], [9.86, 5.62, 10.27], [0.47, 7.9, 7.31], [7.66, 3.24, 2.32], [9.35, 3.41, 9.63], [3.76, 8.49, 0.56], [1.71, 9.47, 0.04], [2.1, 4.36, 8.96], [4.97, 5.26, 3.68], [8.56, 5.9, 6.91], [5.19, 8.87, 3.94], [5.47, 2.13, 1.4], [9.43, 0.75, 4.73], [9.75, 2.92, 5.41], [5.51, 7.1, 10.57], [3.12, 10.0, 4.14], [6.4, 1.79, 7.4], [5.77, 6.42, 8.33], [9.77, 2.4, 3.05], [8.14, 1.56, 9.0], [4.64, 7.0, 6.28], [4.25, 2.99, 3.56], [7.73, 9.4, 0.26], [4.7, 0.66, 8.57], [4.46, 6.71, 2.02], [0.25, 4.88, 7.18], [8.62, 7.65, 8.46], [2.51, 3.82, 6.41], [9.53, 9.04, 6.02], [7.58, 9.21, 4.11], [2.31, 0.3, 8.6], [5.03, 0.46, 3.32], [10.35, 10.11, 9.67], [9.16, 4.73, 3.39], [2.27, 6.75, 4.57], [0.54, 8.32, 3.98], [8.25, 7.21, 1.14], [10.49, 6.35, 2.1], [3.4, 1.35, 10.39], [10.57, 7.99, 0.03], [2.62, 8.84, 7.65], [2.89, 0.18, 6.29], [9.71, 3.9, 1.22], [1.5, 1.04, 4.53], [0.75, 2.32, 7.79], [0.19, 10.03, 2.5], [3.85, 5.78, 9.6], [7.6, 10.4, 7.7], [7.1, 3.25, 10.38], [10.65, 6.1, 4.44], [5.66, 4.72, 1.4]], "Si": [[6.52, 3.33, 1.21], [4.43, 1.75, 2.55], [1.34, 3.81, 7.59], [9.75, 6.83, 0.73]]}}, "density": {"method": "The volume that VASP's r²SCAN+rVV10 gave after the learned potential's quench.", "known_error": "It was 4% from the measured density (root mean square) in 45 oxide glasses and dense films.", "g_per_cm3": 2.15}, "thermal_conductivity": {"method": "Calculated by the harmonic theory of Allen and Feldman, in r²SCAN+rVV10 without spin, by our plane-wave PAW DFT code. That relaxed the cell's atoms again at its volume, to 0.003 eV/Å, and found its force constants by perturbation theory, at 500 eV and Γ. They were interpolated to 4×4×4 wavevectors, with the long-ranged forces of the Born charges. A mode's diffusivity sums its couplings to the others by the heat flux, and we gave that sum's delta function a Gaussian's standard deviation of 1.8 meV, which is four spacings of the lower half of the modes. The modes have Bose–Einstein statistics, and the structure is frozen at every temperature. Anharmonicity, the long free paths of sound waves, any electrons' heat and a film's interfaces are left out.", "known_error": "It usually reads low, and it failed its check on films. For about 55 bulk oxide glasses at room temperature, it gave a median 0.8 of the measured value, and 0.65 to 1.1 for eight in ten. About a quarter of those were measured as diffusivities, which we multiplied by our own heat capacities. For 19 oxide and nitride films the median was 0.8 too, but that range was 0.5 to 1.6, and it predicted the changes between one laboratory's films no better than assuming none. In–Zn and In–Ga–Zn oxides read 0.45 to 0.75, and no oxide of Hf or Zr could be checked. Other temperatures are nearly unchecked, and the cold values can be much lower still, as Si₃N₄'s was at 100 K.", "at_300_k_w_per_m_k": 0.696, "along_x_y_and_z_at_300_k_w_per_m_k": [0.641, 0.722, 0.727], "by_temperature_w_per_m_k": {"100 K": 0.358, "150 K": 0.483, "200 K": 0.574, "250 K": 0.642, "300 K": 0.696, "400 K": 0.778, "500 K": 0.837, "600 K": 0.879}}, "dielectric_response": {"method": "Perturbation theory in r²SCAN+rVV10 by our DFT code, on a shifted 2×2×2 mesh, with the ions' part from the harmonic modes at Γ. One soft mode can dominate that part in a cell.", "known_error": "These weren't themselves checked against measurements. In 356 oxide cells both constants were a median 2% above those of a method in VASP, whose static constant erred by about 25% against measured oxides. That one was 1.6 to 1.8 times too high for five of nine films with much La or Zr, and only 0.4 to 0.6 of the four highest measured constants, those of Nb₂O₅, SrTa₂O₆, LaLuO₃ and a bismuth borate.", "electronic_dielectric_constant": 2.27, "static_dielectric_constant": 4.42, "mean_born_charges_e": {"B": 2.19, "Mg": 2.03, "O": -1.57, "Si": 3.22}}, "run_times": ["r²SCAN+rVV10 relaxation, perturbation theory with a field and Allen–Feldman sums in our DFT code (100 atoms): 335 s on 16 vCPUs (AMD EPYC)."]}